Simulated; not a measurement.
{"formula": "ScPd2Bi", "space_group": "Fm-3m", "property": "band gap", "method": {"name": "HSE06, without phonons or spin–orbit coupling, but for the values that name the coupling", "program": "dft", "known_error": "In our tests HSE06 closed several narrow gaps, of up to 0.3 eV, and an optical one of 0.75 eV. A zero can also be false where the real crystal has a lower symmetry."}, "structure": {"cell": {"a": 6.702}, "sites": [["Sc", "4a", 0, 0, 0], ["Pd", "8c", 0.25, 0.25, 0.25], ["Bi", "4b", 0.5, 0.5, 0.5]], "relaxed_in": "r²SCAN", "starting_structure": "a calculated one from the Alexandria database"}, "values": {"band_gap_eV": 0.0, "band_gap_with_spin_orbit_eV": 0.0}, "ground_state": {"method": "r²SCAN", "program": "dft", "energy_above_hull_meV_per_atom": 113, "band_gap_eV": 0.0, "band_gap_with_spin_orbit_eV": 0.0, "magnetic_order": "none"}, "notes_on_the_results": {"notes": ["When HSE06 is made self-consistent with spin–orbit coupling, there is still no gap."]}, "run_times": {"this_property": ["HSE06 single point with band energies (4 atoms, 6×6×6 k-mesh, bands at 3 k-points): 10 s on 16 vCPUs (AMD EPYC).", "r²SCAN+SOC single point with band energies (4 atoms, 7×7×7 k-mesh, with a search for the band edges over many further k-points): 12 s on 4 vCPUs (AMD EPYC).", "HSE06+SOC single point with band energies (4 atoms, 6×6×6 k-mesh, bands at 3 k-points): 67 s on 16 vCPUs (AMD EPYC).", "Together these used 21 vCPU-minutes."]}}